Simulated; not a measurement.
{"formula": "Zr8Fe3Cu", "space_group": "C222", "property": "relaxed structure and formation energy", "method": {"name": "r²SCAN", "program": "dft", "known_error": "On magnetic metals in our tests, it missed measured formation enthalpies by 0.08 eV per atom and volumes by 2% on average. Its competing phases and elements may have used any of our builds. Put on one zero, their energies agreed within 0.13 meV per atom in nine of ten, but about one magnetic run in fifty ended in another state."}, "notes": ["A learned potential took the relaxation's first steps, and DFT finished it. No distortion of lower symmetry was looked for, except any that an order of spins or orbitals brings, so the crystal may be unstable against one.", "The hull is built from a list of measured and predicted phases of these elements, in the same method. Most of those were relaxed by a learned potential and then loosely by DFT, which in a few left the potential's cell as it was.", "In our tests the cohesive energies of 22 transition metals missed by 0.4 eV per atom on average, and a compound carries its elements' errors in proportion.", "The states at the Fermi level are averaged over about 0.1 eV.", "A label such as Zr1 counts that element's sites, in the structure's order.", "The formation energy is relative to ω-Zr (lower in r²SCAN than its usual form), ferromagnetic bcc Fe and fcc Cu.", "Our list of phases has no other structure of this formula, so none was compared.", "r²SCAN puts the magnetic metals Cr, Fe and Co too low in energy beside many of their compounds, so one that has been made can seem unstable, most of all where that element is among its competing phases. In our tests, the formation energies of CoSb, Co₂P, Zr₂Co, HfCo₂, FeGe, FeSi and Cr₃Si lay about 0.1 to 0.2 eV per atom above measured ones, but those of Pt's alloys with Cr or Fe (CrPt₃, FePt, FePt₃ and Fe₃Pt) lay about as far below.", "r²SCAN can give a metal moments that are too large, or that the real one lacks, and can choose the wrong order."], "values": {"formation_energy_eV_per_atom": -0.014, "energy_above_hull_meV_per_atom": 93, "cohesive_energy_eV_per_atom": 5.3, "band_gap_eV": 0.0, "states_at_fermi_level_per_eV_per_atom": 1.13, "unenhanced_sommerfeld_coefficient_mJ_per_K2_per_mol_of_atoms": 2.65, "density_g_per_cm3": 6.98, "volume_Å3_per_atom": 19.06, "magnetic_order": "ferromagnetic", "kind_of_order_is_decided_in_this_method": true, "net_moment_μB_per_formula_unit": 4.26, "dimensions_of_bonding": 3, "is_polar": false, "nearest_neighbours_Å": {"Fe–Cu": 2.64, "Fe–Fe": 2.64, "Zr–Fe": 2.77, "Zr–Cu": 2.79}, "neighbours": {"Zr1": "2 Cu at 2.79 Å, 2 Fe at 2.79 Å and 11 Zr at 3.05 to 3.49 Å", "Zr2": "4 Fe at 2.80 Å and 11 Zr at 3.05 to 3.47 Å", "Zr3": "3 Fe (1 at 2.77, 1 at 2.78 and 1 at 2.79 Å), 1 Cu at 2.81 Å and 11 Zr at 3.07 to 3.49 Å", "Fe1 and Fe2": "2 Fe at 2.64 Å and 8 Zr at 2.77 to 2.80 Å", "Fe3": "2 Cu at 2.64 Å and 8 Zr at 2.79 Å", "Cu": "2 Fe at 2.64 Å and 8 Zr (4 at 2.79 and 4 at 2.81 Å)"}, "lowest_mixture_of_other_formulas": [{"formula": "ZrFe2", "space_group": "Fd-3m", "share_of_atoms": 0.375, "formation_energy_eV_per_atom": -0.199, "structure_is_from": "the Materials Project"}, {"formula": "Zr", "share_of_atoms": 0.375}, {"formula": "Zr2Cu", "space_group": "I4/mmm", "share_of_atoms": 0.25, "formation_energy_eV_per_atom": -0.128, "structure_is_from": "the Materials Project"}], "energy_above_that_mixture_meV_per_atom": 93}, "structure": {"cell": {"a": 5.286, "b": 9.329, "c": 9.275}, "sites": [["Zr", "4k", 0.25, 0.25, 0.5845], ["Zr", "4k", 0.25, 0.25, 0.9133], ["Zr", "8l", 0.2477, 0.4144, 0.2481], ["Fe", "2a", 0, 0, 0], ["Fe", "2b", 0, 0.5, 0], ["Fe", "2c", 0.5, 0, 0.5], ["Cu", "2d", 0, 0, 0.5]], "relaxed_in": "r²SCAN", "before_relaxation": {"source": "a calculated one, made by putting other elements into a structure from the Materials Project or the Crystallography Open Database and relaxing it with the learned potential PET-OMat", "space_group": "C222", "cell": {"a": 5.601, "b": 9.066, "c": 8.909}, "sites": [["Zr", "4k", 0.25, 0.25, 0.5744], ["Zr", "4k", 0.25, 0.25, 0.9227], ["Zr", "8l", 0.247, 0.4224, 0.2395], ["Fe", "2a", 0, 0, 0], ["Fe", "2b", 0, 0.5, 0], ["Fe", "2c", 0.5, 0, 0.5], ["Cu", "2d", 0, 0, 0.5]]}}, "run_times": {"relaxation_and_ground_state": ["The learned potential PET-OMat, first guess at the structure, which DFT may not use (12 atoms): 12 s on 4 vCPUs (Intel Xeon).", "r²SCAN single point, 21 runs: from 21 s (12 atoms, 48 k-points, spin-polarised) to 15 min (24 atoms, 90 k-points, spin-polarised, light settings) on 4 vCPUs, summing to 74 min.", "r²SCAN single point, 3 runs (24 atoms, spin-polarised): from 29 s (24 k-points) to 4.5 min (192 k-points) on 16 vCPUs, summing to 6.0 min.", "r²SCAN single point (24 atoms, 96 k-points, spin-polarised, light settings): 5 s on one H100 GPU.", "r²SCAN relaxation, 3 runs (spin-polarised): from 57 s (24 atoms, 90 k-points, 2 steps) to 3.1 min (24 atoms, 96 k-points, 7 steps) on 16 vCPUs, summing to 5.4 min.", "r²SCAN relaxation (24 atoms, 96 k-points, spin-polarised, 6 steps): 8 s on one H100 GPU.", "r²SCAN relaxation (24 atoms, 90 k-points, spin-polarised, 8 steps): 16 min on 4 vCPUs (Intel Xeon Platinum 8488C).", "r²SCAN single point, with its SCF unconverged (12 atoms, 180 k-points, spin-polarised, light settings): 12 min on 4 vCPUs (Intel Xeon Platinum 8488C).", "r²SCAN single point (12 atoms, 180 k-points, spin-polarised, light settings): 2.9 min on 16 vCPUs (AMD EPYC).", "r²SCAN single point, 2 runs (12 atoms, 144 k-points, spin-polarised, light settings): 99 s to 3.0 min each on 4 vCPUs.", "r²SCAN single point with band energies (12 atoms, 384 k-points, bands at 210 k-points, spin-polarised): 4.2 min on 4 vCPUs (Intel Xeon Platinum 8488C).", "Together these used 11 vCPU-hours and 13 s of an H100."]}}